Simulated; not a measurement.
{"material": "MoP on β-Ga₂O₃(100)", "family": "contacts to zinc oxide and gallium oxide", "design": {"semiconductor": "beta-Ga2O3", "face": "(100)", "contact": "MoP"}, "name": "MoP on β-Ga₂O₃(100)", "semiconductor": "beta-Ga2O3", "semiconductor_face": "(100)", "contact": "MoP", "contact_structure": "relaxed from COD 1539074", "contact_space_group": "P-6m2", "spin": "none, so any magnetic order is left out", "terminating_element": null, "segregated_element": null, "method": "Periodic cells of alternating semiconductor and contact, each with two interfaces and its own orientation of the contact, which takes the strain. The learned potential PET-MAD chose each cell's endings and arrangement. The DFT code then relaxed all but the semiconductor's middle in r²SCAN (PAW, 480 eV). A barrier joins r²SCAN's Fermi level to the bulk's HSE06 band edges through the electrostatic potential in that middle. It and the interface energy are means of the cell's two interfaces. The interface energy is against the bulk semiconductor and the strained contact, whose strain energy is the learned potential's, at the chemical potentials given, which are in the middle of any range that is left free, and against the pure element for any added atoms. That with no reservoir has each cell at the potentials that favour it least, of those that the two crystals allow. A relaxation has settled once its forces are under 0.12 eV/Å and the next step promises under 0.03 eV, or once they are under 0.35 eV/Å and two steps have gained under 0.03 eV.", "check_against_measurements": {"summary": "This method failed its comparison with measurements on such contacts. Against published electron barriers of 28 contacts on ZnO and β-Ga₂O₃, it was 0.57 eV off (root mean square), and 0.28 eV too low on average. The difference between two contacts was 0.75 eV off, which is worse than the 0.25 eV of predicting none, as it makes barriers vary with the metal far more than measured ones do. Compounds and interface energies are unchecked. That comparison came before the search was made to favour stoichiometric faces, and a rerun of most of its cases was still worse than predicting none. The calculated gaps of ZnO and β-Ga₂O₃ are only 2.50 and 4.19 eV, against a measured 3.35 (as quoted in Allen's thesis, University of Canterbury, 2008) and 4.88 (as quoted by Mock et al., Physical Review B 96, 245205, 2017), so hole barriers are probably too low. So these values are this method's, and aren't known to be a real contact's.", "properties": {}}, "notes": ["every interface is clean and at 0 K; the search lets the outer 3 to 4 Å of each crystal mix, which for a reactive metal can take up most or all of the contact, as that may be only 11 Å thick", "the search is short and can miss the lowest arrangement, and the barriers have no image lowering or band bending", "the k-mesh is shifted to leave out the zone's centre, so states at a band's very edge aren't sampled; a negative barrier means that the Fermi level lies in the band, and its size is rough", "in choosing the cells, any more or less O than a stoichiometric face has was priced at whichever end of the semiconductor's range of chemical potentials favours it least"], "caution": "Some of these results are doubtful; see the notes after them.", "electron_barrier_eV": 1.3, "hole_barrier_eV": 2.88, "hse06_band_gap_eV": 4.19, "interface_energy_J_per_m2": 2.32, "interface_energy_with_no_reservoir_J_per_m2": 2.64, "values_are": "means over the cells", "cells_without_a_result": 0, "barrier_standard_error_eV": 0.42, "barrier_standard_error_is": "from these cells' scatter", "chemical_potentials_against_the_elements_eV": {"Ga": -2.61, "O": -1.74, "Mo": -0.71, "P": -0.71}, "cells": [{"contact_face": "(10-11)", "contact_strains_percent": [2.5, 0.5], "area_angstrom2": 70.6, "formula": "Ga64Mo34O96P35", "electron_barrier_eV": 0.63, "hole_barrier_eV": 3.56, "interface_energy_J_per_m2": 2.31, "k_mesh": [4, 4, 1], "largest_force_eV_per_angstrom": 0.046, "relaxation_settled": true, "thickest_mixed_layer_angstrom": 0.0, "contact_atoms": 69, "contact_atoms_over_3.6_angstrom_from_the_semiconductors": 50, "structure_from_the_learned_potential": {"lattice_angstrom": [[3.038, 5.808, 0.0], [-9.115, 5.808, 0.0], [-3.617, -1.624, 39.511]], "species": ["P", "P", "P", "P", "P", "Mo", "Mo", "Mo", "Mo", "Mo", "P", "P", "P", "P", "P", "Mo", "Mo", "Mo", "Mo", "O", "O", "O", "O", "Ga", "O", "O", "Ga", "O", "Ga", "Ga", "O", "Ga", "Ga", "Ga", "Ga", "O", "O", "O", "O", "O", "O", "O", "O", "Ga", "Ga", "Ga", "Ga", "Ga", "Ga", "Ga", "Ga", "O", "O", "O", "O", "O", "O", "O", "O", "O", "O", "O", "O", "O", "O", "O", "O", "Ga", "Ga", "Ga", "Ga", "Ga", "Ga", "Ga", "Ga", "O", "O", "O", "O", "O", "O", "O", "O", "Ga", "Ga", "Ga", "Ga", "Ga", "Ga", "Ga", "Ga", "O", "O", "O", "O", "O", "O", "O", "O", "O", "O", "O", "O", "O", "O", "O", "O", "Ga", "Ga", "Ga", "Ga", "Ga", "Ga", "Ga", "Ga", "O", "O", "O", "O", "O", "O", "O", "O", "Ga", "Ga", "Ga", "Ga", "Ga", "Ga", "Ga", "Ga", "O", "O", "O", "O", "O", "O", "O", "O", "O", "O", "O", "O", "O", "O", "O", "O", "Ga", "Ga", "Ga", "Ga", "Ga", "Ga", "Ga", "Ga", "O", "O", "O", "O", "O", "O", "O", "O", "Ga", "Ga", "Ga", "Ga", "Ga", "Ga", "Ga", "Ga", "O", "O", "O", "O", "O", "O", "O", "O", "P", "P", "P", "P", "P", "Mo", "Mo", "Mo", "Mo", "Mo", "P", "P", "P", "P", "P", "Mo", "Mo", "Mo", "Mo", "Mo", "P", "P", "P", "P", "P", "Mo", "Mo", "Mo", "Mo", "Mo", "P", "P", "P", "P", "P", "Mo", "Mo", "Mo", "Mo", "Mo", "P", "P", "P", "P", "P", "Mo", "Mo", "Mo", "Mo", "Mo"], "cartesian_positions_angstrom": [[1.278, 4.69, -15.716], [-1.784, 3.531, -15.7], [-4.84, 6.987, -15.679], [-1.762, 8.14, -15.681], [-7.849, 5.799, -15.56], [-7.017, 8.139, -15.352], [-0.921, 1.222, -15.335], [-0.893, 5.822, -15.328], [-3.946, 4.656, -15.312], [-3.938, 9.34, -15.264], [0.298, 2.533, -13.61], [-5.724, 9.211, -13.577], [-2.654, 5.86, -13.541], [0.415, 6.979, -13.53], [-5.623, 4.647, -13.51], [1.252, 4.661, -13.383], [-1.781, 3.603, -13.356], [-1.735, 8.176, -13.346], [-4.763, 6.964, -13.331], [-4.624, 7.381, -11.099], [-1.518, 7.456, -11.097], [1.497, 4.289, -11.095], [-1.489, 4.188, -11.077], [-3.044, 8.824, -10.847], [-7.572, 7.483, -10.929], [-4.573, 10.02, -10.896], [-3.042, 2.92, -10.768], [-1.504, 1.666, -10.867], [-6.081, 8.755, -10.806], [0.017, 2.86, -10.767], [-4.529, 4.188, -10.755], [-1.515, 5.831, -10.144], [-7.589, 5.853, -10.018], [1.513, 5.841, -10.013], [-4.547, 5.852, -9.988], [-2.983, 5.884, -9.044], [-0.039, 5.83, -9.05], [-0.003, 0.042, -9.004], [-6.077, 5.907, -8.99], [-3.063, 8.656, -8.928], [-3.024, 2.872, -8.87], [-6.085, 8.735, -8.896], [0.014, 2.951, -8.872], [-4.575, 2.926, -7.873], [-4.558, 8.742, -7.85], [-1.512, 2.933, -7.822], [1.528, 2.934, -7.819], [-3.028, 5.757, -7.051], [-0.012, 5.758, -7.049], [-6.075, 11.558, -7.034], [-6.073, 5.753, -7.034], [-4.553, 4.553, -7.045], [-4.552, 10.353, -7.0], [1.514, 4.559, -6.994], [-1.52, 4.546, -6.978], [-1.522, 7.154, -6.897], [-4.553, 7.15, -6.9], [-1.517, 1.333, -6.897], [-7.596, 7.15, -6.888], [-3.045, 5.96, -5.069], [0.0, 5.963, -5.065], [-6.072, 5.96, -5.066], [0.004, 0.153, -5.063], [-3.038, 8.578, -4.931], [-3.038, 2.77, -4.931], [-6.076, 8.578, -4.931], [0.0, 2.77, -4.931], [-1.519, 7.369, -4.864], [-1.519, 1.561, -4.864], [-4.557, 7.369, -4.864], [-7.596, 7.369, -4.864], [-3.038, 4.38, -4.054], [0.0, 4.38, -4.054], [-6.076, 4.38, -4.054], [-6.076, 10.188, -4.054], [-1.519, 4.423, -3.02], [1.519, 4.423, -3.02], [-4.557, 4.423, -3.02], [-4.557, 10.231, -3.02], [-1.519, 7.234, -2.931], [-1.519, 1.426, -2.931], [-4.557, 7.234, -2.931], [-7.596, 7.234, -2.931], [0.0, 7.276, -1.897], [0.0, 1.469, -1.897], [-3.038, 7.276, -1.897], [-6.076, 7.276, -1.897], [-1.519, 4.288, -1.087], [1.519, 4.288, -1.087], [-4.557, 4.288, -1.087], [-4.557, 10.096, -1.087], [0.0, 3.079, -1.02], [-6.076, 8.886, -1.02], [-3.038, 3.079, -1.02], [-3.038, 8.886, -1.02], [0.0, 5.69, -0.913], [-6.076, 11.498, -0.913], [-3.038, 5.69, -0.913], [-6.076, 5.69, -0.913], [-1.519, 4.504, 0.913], [1.519, 4.504, 0.913], [-4.557, 4.504, 0.913], [-4.557, 10.312, 0.913], [-1.519, 7.116, 1.02], [-1.519, 1.308, 1.02], [-4.557, 7.116, 1.02], [-7.596, 7.116, 1.02], [0.0, 5.907, 1.087], [0.0, 0.099, 1.087], [-3.038, 5.907, 1.087], [-6.076, 5.907, 1.087], [-1.519, 2.918, 1.897], [1.519, 2.918, 1.897], [-4.557, 2.918, 1.897], [-4.557, 8.726, 1.897], [0.0, 2.961, 2.931], [-6.076, 8.769, 2.931], [-3.038, 2.961, 2.931], [-3.038, 8.769, 2.931], [0.0, 5.772, 3.02], [-6.076, 11.58, 3.02], [-3.038, 5.772, 3.02], [-6.076, 5.772, 3.02], [1.519, 5.814, 4.054], [-7.596, 5.814, 4.054], [-1.519, 5.814, 4.054], [-4.557, 5.814, 4.054], [0.0, 2.826, 4.864], [-6.076, 8.634, 4.864], [-3.038, 2.826, 4.864], [-3.038, 8.634, 4.864], [-7.596, 7.424, 4.931], [-4.557, 7.424, 4.931], [-1.519, 1.616, 4.931], [-1.519, 7.424, 4.931], [1.525, 4.232, 5.066], [-4.557, 10.041, 5.065], [-1.52, 4.231, 5.064], [-4.562, 4.233, 5.062], [-3.035, 3.049, 6.892], [0.001, 3.045, 6.892], [-3.038, 8.85, 6.894], [-6.081, 8.848, 6.895], [0.001, 5.636, 6.976], [-3.032, 5.641, 6.984], [-6.08, 5.634, 7.014], [-6.085, 11.436, 7.018], [-4.566, 10.24, 7.038], [-4.549, 4.44, 7.033], [1.506, 4.43, 7.062], [-1.513, 4.438, 7.059], [-0.008, 7.255, 7.807], [-3.051, 7.257, 7.824], [0.016, 1.45, 7.828], [-6.066, 7.257, 7.837], [-1.522, 1.487, 8.838], [-1.527, 7.235, 8.86], [-7.582, 7.331, 8.882], [-4.554, 7.279, 8.902], [-4.585, 10.096, 9.002], [-4.517, 4.343, 8.996], [1.464, 4.312, 9.073], [-1.486, 4.367, 9.07], [-6.068, 4.358, 9.962], [-6.095, 10.128, 10.045], [-3.025, 4.379, 10.068], [-0.012, 4.343, 10.173], [-1.521, 1.446, 10.714], [-1.52, 7.31, 10.745], [-7.6, 7.219, 10.782], [-4.558, 7.261, 10.819], [-0.011, 0.183, 10.824], [-3.028, 8.536, 10.88], [-3.016, 2.711, 10.872], [-6.053, 5.979, 10.884], [-0.024, 6.023, 11.086], [-6.113, 8.587, 11.145], [-0.01, 2.683, 11.114], [-3.045, 5.938, 11.142], [-4.153, 3.178, 13.41], [-7.192, 6.642, 13.444], [1.974, 5.51, 13.424], [-4.121, 7.845, 13.452], [-1.132, 4.326, 13.443], [-6.281, 8.938, 13.749], [-3.25, 5.46, 13.757], [-0.224, 1.99, 13.795], [-0.201, 6.585, 13.763], [-6.282, 4.292, 13.852], [1.103, 3.116, 15.452], [-1.939, 6.587, 15.446], [-4.971, 5.442, 15.471], [-1.952, 1.941, 15.454], [-4.992, 10.076, 15.472], [-7.17, 6.63, 15.849], [-4.123, 7.781, 15.849], [-4.122, 3.127, 15.831], [1.958, 5.461, 15.837], [-1.093, 4.298, 15.841], [0.221, 0.802, 17.576], [-2.814, 8.93, 17.575], [0.219, 5.444, 17.565], [-5.857, 7.769, 17.577], [-2.818, 4.28, 17.569], [-1.947, 1.954, 17.907], [-4.985, 10.088, 17.914], [-1.951, 6.603, 17.904], [1.088, 3.118, 17.91], [-4.986, 5.438, 17.913], [-0.637, 3.095, 19.651], [-6.716, 5.423, 19.66], [-0.639, 7.741, 19.645], [2.396, 4.257, 19.657], [-3.674, 6.582, 19.653], [-2.805, 4.252, 20.009], [0.232, 0.77, 20.016], [-2.81, 8.905, 20.015], [0.231, 5.413, 20.006], [-5.845, 7.737, 20.016], [-1.485, 5.392, 21.751], [-7.573, 7.726, 21.77], [-4.535, 4.238, 21.753], [1.54, 6.553, 21.748], [-4.549, 8.887, 21.762], [-3.656, 6.55, 22.09], [-0.615, 3.075, 22.095], [-6.715, 5.406, 22.106], [-0.626, 7.717, 22.079], [2.388, 4.226, 22.096]]}, "structure_relaxed_in_r2scan": {"lattice_angstrom": [[3.038, 5.808, 0.0], [-9.115, 5.808, 0.0], [-3.599, -1.728, 39.501]], "species": ["P", "P", "P", "P", "P", "Mo", "Mo", "Mo", "Mo", "Mo", "P", "P", "P", "P", "P", "Mo", "Mo", "Mo", "Mo", "O", "O", "O", "O", "Ga", "O", "O", "Ga", "O", "Ga", "Ga", "O", "Ga", "Ga", "Ga", "Ga", "O", "O", "O", "O", "O", "O", "O", "O", "Ga", "Ga", "Ga", "Ga", "Ga", "Ga", "Ga", "Ga", "O", "O", "O", "O", "O", "O", "O", "O", "O", "O", "O", "O", "O", "O", "O", "O", "Ga", "Ga", "Ga", "Ga", "Ga", "Ga", "Ga", "Ga", "O", "O", "O", "O", "O", "O", "O", "O", "Ga", "Ga", "Ga", "Ga", "Ga", "Ga", "Ga", "Ga", "O", "O", "O", "O", "O", "O", "O", "O", "O", "O", "O", "O", "O", "O", "O", "O", "Ga", "Ga", "Ga", "Ga", "Ga", "Ga", "Ga", "Ga", "O", "O", "O", "O", "O", "O", "O", "O", "Ga", "Ga", "Ga", "Ga", "Ga", "Ga", "Ga", "Ga", "O", "O", "O", "O", "O", "O", "O", "O", "O", "O", "O", "O", "O", "O", "O", "O", "Ga", "Ga", "Ga", "Ga", "Ga", "Ga", "Ga", "Ga", "O", "O", "O", "O", "O", "O", "O", "O", "Ga", "Ga", "Ga", "Ga", "Ga", "Ga", "Ga", "Ga", "O", "O", "O", "O", "O", "O", "O", "O", "P", "P", "P", "P", "P", "Mo", "Mo", "Mo", "Mo", "Mo", "P", "P", "P", "P", "P", "Mo", "Mo", "Mo", "Mo", "Mo", "P", "P", "P", "P", "P", "Mo", "Mo", "Mo", "Mo", "Mo", "P", "P", "P", "P", "P", "Mo", "Mo", "Mo", "Mo", "Mo", "P", "P", "P", "P", "P", "Mo", "Mo", "Mo", "Mo", "Mo"], "cartesian_positions_angstrom": [[1.265, 4.699, -15.676], [-1.803, 3.532, -15.677], [-4.868, 6.987, -15.646], [-1.776, 8.124, -15.643], [-7.863, 5.799, -15.557], [-7.045, 8.14, -15.278], [-0.954, 1.215, -15.297], [-0.899, 5.832, -15.279], [-3.966, 4.672, -15.27], [-3.956, 9.335, -15.202], [0.284, 2.534, -13.538], [-5.736, 9.237, -13.555], [-2.676, 5.845, -13.525], [0.393, 7.003, -13.493], [-5.637, 4.658, -13.472], [1.179, 4.694, -13.327], [-1.814, 3.562, -13.323], [-1.783, 8.185, -13.298], [-4.717, 7.016, -13.259], [-4.69, 7.359, -11.064], [-1.498, 7.432, -11.056], [1.506, 4.297, -11.073], [-1.466, 4.183, -11.027], [-3.039, 8.864, -10.923], [-7.569, 7.493, -10.885], [-4.598, 10.027, -10.861], [-3.044, 2.916, -10.786], [-1.494, 1.655, -10.827], [-6.083, 8.761, -10.777], [0.014, 2.849, -10.756], [-4.507, 4.199, -10.714], [-1.512, 5.824, -10.116], [-7.592, 5.859, -9.999], [1.51, 5.841, -9.983], [-4.55, 5.849, -9.954], [-2.982, 5.886, -9.004], [-0.036, 5.818, -9.003], [-0.004, 0.041, -8.962], [-6.085, 5.9, -8.949], [-3.068, 8.659, -8.94], [-3.019, 2.869, -8.857], [-6.09, 8.74, -8.858], [0.018, 2.949, -8.843], [-4.582, 2.925, -7.902], [-4.547, 8.744, -7.856], [-1.515, 2.935, -7.821], [1.526, 2.935, -7.799], [-3.028, 5.751, -7.051], [-0.014, 5.756, -7.045], [-6.075, 11.548, -7.026], [-6.071, 5.741, -7.027], [-4.554, 4.538, -7.014], [-4.551, 10.342, -6.956], [1.513, 4.551, -6.943], [-1.521, 4.541, -6.942], [-1.524, 7.157, -6.877], [-4.552, 7.151, -6.875], [-1.518, 1.335, -6.867], [-7.598, 7.144, -6.854], [-3.044, 5.967, -5.042], [-0.003, 5.972, -5.036], [-6.069, 5.966, -5.039], [0.005, 0.16, -5.032], [-3.038, 8.578, -4.931], [-3.038, 2.77, -4.931], [-6.076, 8.578, -4.931], [0.0, 2.77, -4.931], [-1.519, 7.369, -4.864], [-1.519, 1.561, -4.864], [-4.557, 7.369, -4.864], [-7.596, 7.369, -4.864], [-3.038, 4.38, -4.054], [0.0, 4.38, -4.054], [-6.076, 4.38, -4.054], [-6.076, 10.188, -4.054], [-1.519, 4.423, -3.02], [1.519, 4.423, -3.02], [-4.557, 4.423, -3.02], [-4.557, 10.231, -3.02], [-1.519, 7.234, -2.931], [-1.519, 1.426, -2.931], [-4.557, 7.234, -2.931], [-7.596, 7.234, -2.931], [0.0, 7.276, -1.897], [0.0, 1.469, -1.897], [-3.038, 7.276, -1.897], [-6.076, 7.276, -1.897], [-1.519, 4.288, -1.087], [1.519, 4.288, -1.087], [-4.557, 4.288, -1.087], [-4.557, 10.096, -1.087], [0.0, 3.079, -1.02], [-6.076, 8.886, -1.02], [-3.038, 3.079, -1.02], [-3.038, 8.886, -1.02], [0.0, 5.69, -0.913], [-6.076, 11.498, -0.913], [-3.038, 5.69, -0.913], [-6.076, 5.69, -0.913], [-1.519, 4.504, 0.913], [1.519, 4.504, 0.913], [-4.557, 4.504, 0.913], [-4.557, 10.312, 0.913], [-1.519, 7.116, 1.02], [-1.519, 1.308, 1.02], [-4.557, 7.116, 1.02], [-7.596, 7.116, 1.02], [0.0, 5.907, 1.087], [0.0, 0.099, 1.087], [-3.038, 5.907, 1.087], [-6.076, 5.907, 1.087], [-1.519, 2.918, 1.897], [1.519, 2.918, 1.897], [-4.557, 2.918, 1.897], [-4.557, 8.726, 1.897], [0.0, 2.961, 2.931], [-6.076, 8.769, 2.931], [-3.038, 2.961, 2.931], [-3.038, 8.769, 2.931], [0.0, 5.772, 3.02], [-6.076, 11.58, 3.02], [-3.038, 5.772, 3.02], [-6.076, 5.772, 3.02], [1.519, 5.814, 4.054], [-7.596, 5.814, 4.054], [-1.519, 5.814, 4.054], [-4.557, 5.814, 4.054], [0.0, 2.826, 4.864], [-6.076, 8.634, 4.864], [-3.038, 2.826, 4.864], [-3.038, 8.634, 4.864], [-7.596, 7.424, 4.931], [-4.557, 7.424, 4.931], [-1.519, 1.616, 4.931], [-1.519, 7.424, 4.931], [1.525, 4.223, 5.036], [-4.555, 10.032, 5.035], [-1.518, 4.224, 5.035], [-4.559, 4.225, 5.032], [-3.033, 3.051, 6.861], [0.005, 3.044, 6.865], [-3.036, 8.853, 6.864], [-6.075, 8.846, 6.867], [0.008, 5.641, 6.936], [-3.029, 5.647, 6.94], [-6.075, 5.64, 6.964], [-6.076, 11.444, 6.965], [-4.56, 10.244, 7.038], [-4.546, 4.446, 7.029], [1.516, 4.433, 7.06], [-1.507, 4.442, 7.054], [-0.002, 7.253, 7.796], [-3.047, 7.255, 7.812], [0.02, 1.444, 7.819], [-6.062, 7.251, 7.828], [-1.518, 1.484, 8.807], [-1.522, 7.246, 8.823], [-7.579, 7.319, 8.851], [-4.549, 7.283, 8.868], [-4.573, 10.114, 8.978], [-4.519, 4.354, 8.964], [1.489, 4.319, 9.024], [-1.486, 4.366, 9.017], [-6.06, 4.359, 9.968], [-6.085, 10.134, 10.043], [-3.02, 4.379, 10.042], [-0.001, 4.347, 10.124], [-1.516, 1.459, 10.707], [-1.51, 7.296, 10.727], [-7.592, 7.225, 10.77], [-4.544, 7.264, 10.802], [-0.006, 0.193, 10.804], [-3.013, 8.531, 10.845], [-3.016, 2.714, 10.832], [-6.042, 5.99, 10.851], [-0.014, 6.018, 11.004], [-6.102, 8.576, 11.093], [0.001, 2.697, 11.032], [-3.03, 5.952, 11.076], [-4.18, 3.202, 13.439], [-7.24, 6.688, 13.459], [1.933, 5.548, 13.465], [-4.18, 7.881, 13.466], [-1.155, 4.366, 13.46], [-6.331, 8.968, 13.817], [-3.282, 5.467, 13.816], [-0.261, 2.001, 13.852], [-0.242, 6.613, 13.837], [-6.321, 4.306, 13.881], [1.054, 3.152, 15.503], [-1.988, 6.636, 15.5], [-5.017, 5.48, 15.51], [-1.99, 1.98, 15.512], [-5.03, 10.115, 15.513], [-7.207, 6.641, 15.883], [-4.158, 7.8, 15.875], [-4.152, 3.156, 15.864], [1.922, 5.468, 15.88], [-1.13, 4.314, 15.875], [0.202, 0.795, 17.624], [-2.832, 8.932, 17.612], [0.196, 5.439, 17.614], [-5.877, 7.762, 17.614], [-2.842, 4.288, 17.618], [-1.969, 1.94, 17.952], [-5.008, 10.069, 17.957], [-1.973, 6.592, 17.949], [1.065, 3.103, 17.951], [-5.013, 5.425, 17.953], [-0.65, 3.058, 19.688], [-6.732, 5.388, 19.695], [-0.65, 7.711, 19.687], [2.386, 4.218, 19.69], [-3.693, 6.55, 19.69], [-2.818, 4.208, 20.049], [0.213, 0.721, 20.063], [-2.829, 8.862, 20.048], [0.218, 5.364, 20.049], [-5.866, 7.692, 20.053], [-1.494, 5.343, 21.79], [-7.583, 7.662, 21.82], [-4.543, 4.169, 21.792], [1.529, 6.503, 21.794], [-4.555, 8.815, 21.788], [-3.677, 6.48, 22.12], [-0.623, 3.016, 22.128], [-6.736, 5.337, 22.132], [-0.63, 7.643, 22.117], [2.366, 4.158, 22.128]]}}, {"contact_face": "(10-11)", "contact_strains_percent": [2.5, 0.5], "area_angstrom2": 70.6, "formula": "Ga64Mo34O96P37", "electron_barrier_eV": 1.22, "hole_barrier_eV": 2.97, "interface_energy_J_per_m2": 2.33, "rough_electron_barriers_at_the_semiconductors_upper_and_lower_faces_from_the_field_in_its_middle_eV": [1.89, 0.55], "k_mesh": [4, 4, 1], "largest_force_eV_per_angstrom": 0.148, "relaxation_settled": true, "thickest_mixed_layer_angstrom": 0.0, "contact_atoms": 71, "contact_atoms_over_3.6_angstrom_from_the_semiconductors": 60, "structure_from_the_learned_potential": {"lattice_angstrom": [[3.038, 5.808, 0.0], [-9.115, 5.808, 0.0], [3.691, -2.076, 41.121]], "species": ["P", "P", "P", "P", "P", "Mo", "Mo", "Mo", "Mo", "Mo", "P", "P", "P", "P", "P", "Mo", "Mo", "Mo", "Mo", "O", "O", "O", "O", "Ga", "O", "O", "Ga", "Ga", "O", "Ga", "O", "Ga", "Ga", "Ga", "Ga", "O", "O", "O", "O", "O", "O", "O", "O", "Ga", "Ga", "Ga", "Ga", "Ga", "Ga", "Ga", "Ga", "O", "O", "O", "O", "O", "O", "O", "O", "O", "O", "O", "O", "O", "O", "O", "O", "Ga", "Ga", "Ga", "Ga", "Ga", "Ga", "Ga", "Ga", "O", "O", "O", "O", "O", "O", "O", "O", "Ga", "Ga", "Ga", "Ga", "Ga", "Ga", "Ga", "Ga", "O", "O", "O", "O", "O", "O", "O", "O", "O", "O", "O", "O", "O", "O", "O", "O", "Ga", "Ga", "Ga", "Ga", "Ga", "Ga", "Ga", "Ga", "O", "O", "O", "O", "O", "O", "O", "O", "Ga", "Ga", "Ga", "Ga", "Ga", "Ga", "Ga", "Ga", "O", "O", "O", "O", "O", "O", "O", "O", "O", "O", "O", "O", "O", "O", "O", "O", "Ga", "Ga", "Ga", "Ga", "Ga", "Ga", "Ga", "Ga", "O", "O", "O", "O", "O", "O", "O", "O", "Ga", "Ga", "Ga", "Ga", "Ga", "Ga", "Ga", "Ga", "O", "O", "O", "O", "O", "O", "O", "O", "P", "P", "P", "P", "P", "P", "P", "Mo", "Mo", "Mo", "Mo", "Mo", "P", "P", "P", "P", "P", "Mo", "Mo", "Mo", "Mo", "Mo", "P", "P", "P", "P", "P", "Mo", "Mo", "Mo", "Mo", "Mo", "P", "P", "P", "P", "P", "Mo", "Mo", "Mo", "Mo", "Mo", "P", "P", "P", "P", "P", "Mo", "Mo", "Mo", "Mo", "Mo"], "cartesian_positions_angstrom": [[-4.318, 6.625, -15.678], [-1.279, 7.779, -15.697], [1.797, 4.332, -15.667], [-1.287, 3.147, -15.608], [-7.339, 5.518, -15.532], [-5.136, 8.993, -15.323], [-5.158, 4.291, -15.307], [-2.147, 5.458, -15.278], [0.885, 6.648, -15.296], [0.915, 1.984, -15.245], [-6.424, 7.937, -13.544], [-3.33, 8.827, -13.526], [-0.422, 0.832, -13.561], [-0.394, 5.435, -13.506], [-3.488, 4.321, -13.488], [-4.294, 6.658, -13.355], [-1.251, 7.693, -13.362], [-1.356, 3.094, -13.229], [1.746, 4.379, -13.321], [-4.523, 7.343, -11.094], [-1.491, 7.494, -11.107], [1.593, 4.266, -11.067], [-1.553, 4.226, -11.034], [0.054, 2.894, -10.846], [-7.571, 7.446, -10.895], [-4.601, 9.987, -10.896], [-6.052, 8.675, -10.798], [-3.061, 8.815, -10.852], [-4.577, 4.214, -10.8], [-3.06, 3.006, -10.693], [-1.566, 1.729, -10.991], [-1.51, 5.871, -10.135], [-7.609, 5.814, -10.011], [1.518, 5.885, -10.093], [-4.548, 5.847, -9.954], [-0.008, 5.865, -9.082], [-2.977, 5.869, -9.028], [-6.088, 5.888, -8.986], [-0.036, 0.074, -9.024], [0.004, 2.949, -8.932], [-6.069, 8.702, -8.894], [-3.051, 8.656, -8.917], [-3.037, 2.886, -8.831], [-1.49, 2.938, -7.831], [1.517, 2.929, -7.859], [-4.587, 2.929, -7.833], [-4.554, 8.74, -7.842], [0.003, 5.762, -7.061], [-3.024, 5.752, -7.042], [-6.083, 5.763, -7.032], [-6.087, 11.56, -7.046], [-4.559, 4.561, -7.027], [1.511, 4.549, -7.018], [-1.502, 4.552, -6.993], [-4.562, 10.362, -7.016], [-1.513, 1.34, -6.902], [-7.608, 7.156, -6.899], [-4.55, 7.149, -6.896], [-1.518, 7.147, -6.891], [-3.041, 5.959, -5.069], [0.006, 5.962, -5.072], [-6.079, 5.961, -5.069], [0.001, 0.15, -5.071], [-3.038, 8.578, -4.931], [-3.038, 2.77, -4.931], [-6.076, 8.578, -4.931], [0.0, 2.77, -4.931], [-1.519, 7.369, -4.864], [-1.519, 1.561, -4.864], [-4.557, 7.369, -4.864], [-7.596, 7.369, -4.864], [-3.038, 4.38, -4.054], [0.0, 4.38, -4.054], [-6.076, 4.38, -4.054], [-6.076, 10.188, -4.054], [-1.519, 4.423, -3.02], [1.519, 4.423, -3.02], [-4.557, 4.423, -3.02], [-4.557, 10.231, -3.02], [-1.519, 7.234, -2.931], [-1.519, 1.426, -2.931], [-4.557, 7.234, -2.931], [-7.596, 7.234, -2.931], [0.0, 7.276, -1.897], [0.0, 1.469, -1.897], [-3.038, 7.276, -1.897], [-6.076, 7.276, -1.897], [-1.519, 4.288, -1.087], [1.519, 4.288, -1.087], [-4.557, 4.288, -1.087], [-4.557, 10.096, -1.087], [0.0, 3.079, -1.02], [-6.076, 8.886, -1.02], [-3.038, 3.079, -1.02], [-3.038, 8.886, -1.02], [0.0, 5.69, -0.913], [-6.076, 11.498, -0.913], [-3.038, 5.69, -0.913], [-6.076, 5.69, -0.913], [-1.519, 4.504, 0.913], [1.519, 4.504, 0.913], [-4.557, 4.504, 0.913], [-4.557, 10.312, 0.913], [-1.519, 7.116, 1.02], [-1.519, 1.308, 1.02], [-4.557, 7.116, 1.02], [-7.596, 7.116, 1.02], [0.0, 5.907, 1.087], [0.0, 0.099, 1.087], [-3.038, 5.907, 1.087], [-6.076, 5.907, 1.087], [-1.519, 2.918, 1.897], [1.519, 2.918, 1.897], [-4.557, 2.918, 1.897], [-4.557, 8.726, 1.897], [0.0, 2.961, 2.931], [-6.076, 8.769, 2.931], [-3.038, 2.961, 2.931], [-3.038, 8.769, 2.931], [0.0, 5.772, 3.02], [-6.076, 11.58, 3.02], [-3.038, 5.772, 3.02], [-6.076, 5.772, 3.02], [1.519, 5.814, 4.054], [-7.596, 5.814, 4.054], [-1.519, 5.814, 4.054], [-4.557, 5.814, 4.054], [0.0, 2.826, 4.864], [-6.076, 8.634, 4.864], [-3.038, 2.826, 4.864], [-3.038, 8.634, 4.864], [-7.596, 7.424, 4.931], [-4.557, 7.424, 4.931], [-1.519, 1.616, 4.931], [-1.519, 7.424, 4.931], [1.516, 4.228, 5.044], [-4.557, 10.034, 5.043], [-1.52, 4.228, 5.046], [-4.554, 4.226, 5.043], [-6.075, 8.854, 6.859], [-3.036, 8.847, 6.866], [-0.0, 3.043, 6.868], [-3.039, 3.036, 6.873], [-6.078, 5.627, 6.942], [-6.075, 11.443, 6.948], [-3.039, 5.63, 6.959], [-0.0, 5.636, 6.968], [1.52, 4.438, 7.057], [-4.559, 4.428, 7.059], [-4.559, 10.239, 7.063], [-1.521, 4.433, 7.059], [-6.074, 7.246, 7.774], [-0.006, 1.441, 7.798], [-3.027, 7.248, 7.803], [0.002, 7.25, 7.824], [-7.588, 7.273, 8.805], [-4.562, 7.29, 8.805], [-1.511, 1.468, 8.844], [-1.521, 7.28, 8.846], [1.54, 4.324, 9.013], [-4.574, 4.321, 9.016], [-1.523, 4.32, 9.016], [-4.56, 10.136, 9.028], [0.01, 4.343, 10.045], [-3.049, 4.333, 10.058], [-6.081, 4.334, 10.086], [-6.073, 10.152, 10.09], [-7.59, 7.252, 10.693], [-4.565, 7.252, 10.695], [-1.516, 1.456, 10.761], [-1.527, 7.246, 10.766], [-3.066, 5.983, 10.927], [0.016, 5.974, 10.944], [0.027, 2.712, 10.95], [-6.077, 5.993, 10.957], [0.019, 0.18, 10.989], [-3.051, 2.711, 10.982], [-6.078, 8.51, 10.997], [-3.058, 8.51, 11.003], [-1.449, 6.566, 13.571], [-1.255, 1.81, 13.61], [-2.007, 3.348, 14.906], [-1.97, 8.08, 14.958], [-4.966, 6.808, 14.983], [1.166, 4.427, 14.992], [-7.962, 5.641, 14.998], [0.231, 6.798, 15.406], [-2.772, 5.702, 15.45], [0.222, 2.16, 15.473], [-5.786, 9.168, 15.477], [-5.826, 4.56, 15.497], [-1.064, 5.622, 17.128], [-4.073, 9.151, 17.126], [-7.055, 7.976, 17.121], [-1.024, 0.991, 17.138], [-4.102, 4.453, 17.14], [-1.905, 3.29, 17.424], [-1.899, 7.935, 17.446], [1.135, 4.483, 17.453], [-4.914, 6.792, 17.468], [-7.966, 5.658, 17.466], [-6.237, 5.657, 19.21], [-0.174, 3.325, 19.19], [-3.198, 6.812, 19.208], [-6.24, 10.3, 19.203], [-3.206, 2.165, 19.188], [-4.075, 4.49, 19.567], [-7.102, 7.988, 19.56], [-1.036, 5.648, 19.558], [-4.071, 9.144, 19.56], [-1.029, 1.008, 19.563], [-2.337, 9.156, 21.298], [-8.414, 6.833, 21.299], [-2.34, 4.508, 21.298], [-5.378, 7.994, 21.303], [0.698, 5.667, 21.286], [-3.206, 2.192, 21.638], [-6.243, 5.679, 21.651], [-0.17, 3.353, 21.642], [-3.207, 6.839, 21.652], [-6.243, 10.319, 21.651], [-1.476, 6.868, 23.386], [-4.506, 10.334, 23.395], [-1.487, 2.217, 23.387], [-4.512, 5.692, 23.405], [1.56, 3.363, 23.397], [0.688, 5.693, 23.715], [-2.316, 9.196, 23.726], [-8.428, 6.864, 23.732], [-2.353, 4.543, 23.736], [-5.378, 8.006, 23.751]]}, "structure_relaxed_in_r2scan": {"lattice_angstrom": [[3.038, 5.808, 0.0], [-9.115, 5.808, 0.0], [3.611, -2.236, 41.068]], "species": ["P", "P", "P", "P", "P", "Mo", "Mo", "Mo", "Mo", "Mo", "P", "P", "P", "P", "P", "Mo", "Mo", "Mo", "Mo", "O", "O", "O", "O", "Ga", "O", "O", "Ga", "Ga", "O", "Ga", "O", "Ga", "Ga", "Ga", "Ga", "O", "O", "O", "O", "O", "O", "O", "O", "Ga", "Ga", "Ga", "Ga", "Ga", "Ga", "Ga", "Ga", "O", "O", "O", "O", "O", "O", "O", "O", "O", "O", "O", "O", "O", "O", "O", "O", "Ga", "Ga", "Ga", "Ga", "Ga", "Ga", "Ga", "Ga", "O", "O", "O", "O", "O", "O", "O", "O", "Ga", "Ga", "Ga", "Ga", "Ga", "Ga", "Ga", "Ga", "O", "O", "O", "O", "O", "O", "O", "O", "O", "O", "O", "O", "O", "O", "O", "O", "Ga", "Ga", "Ga", "Ga", "Ga", "Ga", "Ga", "Ga", "O", "O", "O", "O", "O", "O", "O", "O", "Ga", "Ga", "Ga", "Ga", "Ga", "Ga", "Ga", "Ga", "O", "O", "O", "O", "O", "O", "O", "O", "O", "O", "O", "O", "O", "O", "O", "O", "Ga", "Ga", "Ga", "Ga", "Ga", "Ga", "Ga", "Ga", "O", "O", "O", "O", "O", "O", "O", "O", "Ga", "Ga", "Ga", "Ga", "Ga", "Ga", "Ga", "Ga", "O", "O", "O", "O", "O", "O", "O", "O", "P", "P", "P", "P", "P", "P", "P", "Mo", "Mo", "Mo", "Mo", "Mo", "P", "P", "P", "P", "P", "Mo", "Mo", "Mo", "Mo", "Mo", "P", "P", "P", "P", "P", "Mo", "Mo", "Mo", "Mo", "Mo", "P", "P", "P", "P", "P", "Mo", "Mo", "Mo", "Mo", "Mo", "P", "P", "P", "P", "P", "Mo", "Mo", "Mo", "Mo", "Mo"], "cartesian_positions_angstrom": [[-4.307, 6.874, -15.678], [-1.237, 8.036, -15.684], [1.83, 4.587, -15.658], [-1.265, 3.444, -15.647], [-7.329, 5.776, -15.566], [-5.109, 9.247, -15.287], [-5.123, 4.548, -15.308], [-2.145, 5.736, -15.288], [0.927, 6.901, -15.282], [0.923, 2.246, -15.217], [-6.421, 8.155, -13.565], [-3.309, 9.038, -13.546], [-0.431, 1.116, -13.496], [-0.364, 5.726, -13.541], [-3.443, 4.578, -13.496], [-4.23, 6.89, -13.328], [-1.208, 8.018, -13.328], [-1.265, 3.398, -13.297], [1.687, 4.573, -13.262], [-4.546, 7.332, -11.087], [-1.577, 7.445, -11.045], [1.668, 4.28, -11.068], [-1.55, 4.198, -11.056], [-0.0, 2.76, -10.926], [-7.552, 7.416, -10.882], [-4.582, 9.95, -10.874], [-6.065, 8.675, -10.773], [-3.052, 8.78, -10.763], [-4.585, 4.171, -10.798], [-3.042, 2.905, -10.79], [-1.575, 1.625, -10.747], [-1.527, 5.81, -10.12], [-7.599, 5.784, -10.002], [1.514, 5.793, -9.964], [-4.548, 5.802, -9.972], [-0.052, 5.792, -9.014], [-2.998, 5.86, -9.002], [-6.078, 5.852, -8.963], [0.007, 0.005, -8.954], [0.026, 2.937, -8.952], [-6.067, 8.682, -8.862], [-3.062, 8.648, -8.85], [-3.051, 2.897, -8.864], [-1.493, 2.917, -7.896], [1.504, 2.914, -7.861], [-4.563, 2.918, -7.834], [-4.566, 8.734, -7.802], [-0.012, 5.732, -7.05], [-3.022, 5.725, -7.044], [-6.077, 5.744, -7.024], [-6.084, 11.546, -7.023], [-4.557, 4.538, -6.978], [1.509, 4.528, -6.985], [-1.514, 4.51, -6.972], [-4.557, 10.343, -6.942], [-1.516, 1.334, -6.896], [-7.603, 7.145, -6.87], [-4.557, 7.133, -6.862], [-1.518, 7.133, -6.868], [-3.036, 5.961, -5.048], [0.006, 5.963, -5.052], [-6.08, 5.967, -5.04], [-0.007, 0.158, -5.043], [-3.038, 8.578, -4.931], [-3.038, 2.77, -4.931], [-6.076, 8.578, -4.931], [0.0, 2.77, -4.931], [-1.519, 7.369, -4.864], [-1.519, 1.561, -4.864], [-4.557, 7.369, -4.864], [-7.596, 7.369, -4.864], [-3.038, 4.38, -4.054], [0.0, 4.38, -4.054], [-6.076, 4.38, -4.054], [-6.076, 10.188, -4.054], [-1.519, 4.423, -3.02], [1.519, 4.423, -3.02], [-4.557, 4.423, -3.02], [-4.557, 10.231, -3.02], [-1.519, 7.234, -2.931], [-1.519, 1.426, -2.931], [-4.557, 7.234, -2.931], [-7.596, 7.234, -2.931], [0.0, 7.276, -1.897], [0.0, 1.469, -1.897], [-3.038, 7.276, -1.897], [-6.076, 7.276, -1.897], [-1.519, 4.288, -1.087], [1.519, 4.288, -1.087], [-4.557, 4.288, -1.087], [-4.557, 10.096, -1.087], [0.0, 3.079, -1.02], [-6.076, 8.886, -1.02], [-3.038, 3.079, -1.02], [-3.038, 8.886, -1.02], [0.0, 5.69, -0.913], [-6.076, 11.498, -0.913], [-3.038, 5.69, -0.913], [-6.076, 5.69, -0.913], [-1.519, 4.504, 0.913], [1.519, 4.504, 0.913], [-4.557, 4.504, 0.913], [-4.557, 10.312, 0.913], [-1.519, 7.116, 1.02], [-1.519, 1.308, 1.02], [-4.557, 7.116, 1.02], [-7.596, 7.116, 1.02], [0.0, 5.907, 1.087], [0.0, 0.099, 1.087], [-3.038, 5.907, 1.087], [-6.076, 5.907, 1.087], [-1.519, 2.918, 1.897], [1.519, 2.918, 1.897], [-4.557, 2.918, 1.897], [-4.557, 8.726, 1.897], [0.0, 2.961, 2.931], [-6.076, 8.769, 2.931], [-3.038, 2.961, 2.931], [-3.038, 8.769, 2.931], [0.0, 5.772, 3.02], [-6.076, 11.58, 3.02], [-3.038, 5.772, 3.02], [-6.076, 5.772, 3.02], [1.519, 5.814, 4.054], [-7.596, 5.814, 4.054], [-1.519, 5.814, 4.054], [-4.557, 5.814, 4.054], [0.0, 2.826, 4.864], [-6.076, 8.634, 4.864], [-3.038, 2.826, 4.864], [-3.038, 8.634, 4.864], [-7.596, 7.424, 4.931], [-4.557, 7.424, 4.931], [-1.519, 1.616, 4.931], [-1.519, 7.424, 4.931], [1.517, 4.224, 5.031], [-4.555, 10.03, 5.027], [-1.516, 4.224, 5.033], [-4.55, 4.221, 5.029], [-6.072, 8.855, 6.848], [-3.034, 8.845, 6.857], [0.001, 3.043, 6.861], [-3.035, 3.033, 6.868], [-6.071, 5.625, 6.924], [-6.071, 11.446, 6.938], [-3.033, 5.629, 6.948], [0.005, 5.639, 6.965], [1.525, 4.44, 7.058], [-4.552, 4.424, 7.061], [-4.554, 10.24, 7.062], [-1.514, 4.431, 7.064], [-6.07, 7.242, 7.769], [-0.007, 1.439, 7.81], [-3.02, 7.243, 7.809], [0.008, 7.248, 7.847], [-7.581, 7.269, 8.794], [-4.559, 7.284, 8.794], [-1.505, 1.471, 8.857], [-1.52, 7.279, 8.852], [1.55, 4.324, 8.997], [-4.568, 4.324, 9.004], [-1.516, 4.322, 9.007], [-4.548, 10.136, 9.01], [0.022, 4.342, 10.044], [-3.043, 4.332, 10.059], [-6.074, 4.334, 10.084], [-6.062, 10.153, 10.082], [-7.574, 7.254, 10.688], [-4.56, 7.251, 10.689], [-1.502, 1.458, 10.793], [-1.52, 7.244, 10.782], [-3.07, 5.984, 10.909], [0.027, 5.976, 10.916], [0.054, 2.71, 10.929], [-6.07, 5.988, 10.95], [0.04, 0.181, 10.959], [-3.048, 2.712, 10.966], [-6.063, 8.511, 10.973], [-3.058, 8.507, 10.98], [-1.46, 6.514, 13.513], [-1.284, 1.732, 13.544], [-2.024, 3.308, 14.854], [-1.97, 8.045, 14.892], [-4.932, 6.765, 14.954], [1.129, 4.345, 14.965], [-7.985, 5.58, 14.955], [0.211, 6.796, 15.38], [-2.756, 5.699, 15.414], [0.163, 2.131, 15.419], [-5.802, 9.146, 15.425], [-5.853, 4.531, 15.432], [-1.07, 5.607, 17.101], [-4.081, 9.122, 17.083], [-7.102, 7.938, 17.066], [-1.049, 0.96, 17.107], [-4.107, 4.446, 17.082], [-1.931, 3.273, 17.383], [-1.896, 7.931, 17.398], [1.118, 4.462, 17.415], [-4.933, 6.784, 17.418], [-7.99, 5.635, 17.412], [-6.27, 5.659, 19.173], [-0.207, 3.333, 19.154], [-3.223, 6.831, 19.169], [-6.271, 10.297, 19.17], [-3.237, 2.187, 19.158], [-4.098, 4.517, 19.519], [-7.138, 7.994, 19.514], [-1.058, 5.673, 19.521], [-4.103, 9.169, 19.521], [-1.063, 1.021, 19.524], [-2.375, 9.201, 21.248], [-8.454, 6.87, 21.248], [-2.378, 4.555, 21.25], [-5.419, 8.027, 21.25], [0.659, 5.701, 21.253], [-3.247, 2.245, 21.601], [-6.278, 5.724, 21.608], [-0.21, 3.393, 21.598], [-3.243, 6.891, 21.615], [-6.271, 10.357, 21.602], [-1.516, 6.912, 23.353], [-4.545, 10.403, 23.347], [-1.533, 2.263, 23.345], [-4.558, 5.753, 23.374], [1.513, 3.435, 23.348], [0.64, 5.774, 23.679], [-2.351, 9.256, 23.681], [-8.466, 6.935, 23.679], [-2.406, 4.594, 23.688], [-5.409, 8.076, 23.687]]}}, {"contact_face": "(0001)", "contact_strains_percent": [3.6, -6.1], "area_angstrom2": 35.3, "formula": "Ga32Mo16O48P20", "electron_barrier_eV": 2.07, "hole_barrier_eV": 2.12, "interface_energy_J_per_m2": 2.31, "k_mesh": [6, 4, 1], "largest_force_eV_per_angstrom": 0.074, "relaxation_settled": true, "thickest_mixed_layer_angstrom": 0.0, "contact_atoms": 36, "contact_atoms_over_3.6_angstrom_from_the_semiconductors": 28, "structure_from_the_learned_potential": {"lattice_angstrom": [[0.0, 5.808, 0.0], [-6.077, 0.0, 0.0], [-1.502, -1.516, 40.122]], "species": ["P", "P", "P", "P", "Mo", "Mo", "Mo", "Mo", "P", "P", "P", "P", "O", "O", "O", "O", "Ga", "Ga", "Ga", "Ga", "O", "O", "O", "O", "Ga", "Ga", "Ga", "Ga", "O", "O", "O", "O", "O", "O", "O", "O", "Ga", "Ga", "Ga", "Ga", "O", "O", "O", "O", "Ga", "Ga", "Ga", "Ga", "O", "O", "O", "O", "O", "O", "O", "O", "Ga", "Ga", "Ga", "Ga", "O", "O", "O", "O", "Ga", "Ga", "Ga", "Ga", "O", "O", "O", "O", "O", "O", "O", "O", "Ga", "Ga", "Ga", "Ga", "O", "O", "O", "O", "Ga", "Ga", "Ga", "Ga", "O", "O", "O", "O", "P", "P", "P", "P", "Mo", "Mo", "Mo", "Mo", "P", "P", "P", "P", "Mo", "Mo", "Mo", "Mo", "P", "P", "P", "P", "Mo", "Mo", "Mo", "Mo"], "cartesian_positions_angstrom": [[-4.576, 0.062, -16.842], [-1.538, 0.062, -16.842], [-3.055, 2.964, -16.839], [-0.017, 2.964, -16.839], [-3.056, 4.853, -15.236], [-0.018, 4.853, -15.236], [-4.573, 1.948, -15.232], [-1.534, 1.948, -15.232], [-1.538, 0.057, -13.651], [-4.576, 0.057, -13.651], [-3.054, 2.961, -13.617], [-0.015, 2.961, -13.617], [-1.517, 1.666, -10.936], [-1.519, 4.214, -10.932], [-4.556, 1.667, -10.938], [-4.556, 4.214, -10.934], [-0.0, 2.936, -10.774], [-3.038, 2.935, -10.774], [-1.517, 0.038, -10.043], [-4.556, 0.038, -10.043], [0.002, 0.053, -8.994], [-3.037, 0.052, -8.994], [0.001, 2.917, -8.84], [-3.038, 2.918, -8.84], [-1.518, 2.941, -7.818], [-4.557, 2.941, -7.817], [-3.038, 5.751, -7.05], [-0.0, 5.751, -7.05], [-4.557, 4.549, -6.939], [-1.519, 4.548, -6.939], [-1.519, 1.345, -6.86], [-4.558, 1.343, -6.86], [-3.038, 0.16, -5.037], [0.001, 0.16, -5.037], [-3.038, 2.77, -4.931], [0.0, 2.77, -4.931], [-1.519, 1.561, -4.864], [-4.557, 1.561, -4.864], [-3.038, 4.38, -4.054], [0.0, 4.38, -4.054], [-1.519, 4.423, -3.02], [-4.557, 4.423, -3.02], [-1.519, 1.426, -2.931], [-4.557, 1.426, -2.931], [0.0, 1.469, -1.897], [-3.038, 1.469, -1.897], [-1.519, 4.288, -1.087], [-4.557, 4.288, -1.087], [0.0, 3.079, -1.02], [-3.038, 3.079, -1.02], [0.0, 5.69, -0.913], [-3.038, 5.69, -0.913], [-1.519, 4.504, 0.913], [-4.557, 4.504, 0.913], [-1.519, 1.308, 1.02], [-4.557, 1.308, 1.02], [0.0, 0.099, 1.087], [-3.038, 0.099, 1.087], [-1.519, 2.918, 1.897], [-4.557, 2.918, 1.897], [0.0, 2.961, 2.931], [-3.038, 2.961, 2.931], [0.0, 5.772, 3.02], [-3.038, 5.772, 3.02], [-4.557, 0.006, 4.054], [-1.519, 0.006, 4.054], [0.0, 2.826, 4.864], [-3.038, 2.826, 4.864], [-4.557, 1.616, 4.931], [-1.519, 1.616, 4.931], [-4.558, 4.228, 5.04], [-1.519, 4.228, 5.04], [0.0, 3.041, 6.86], [-3.038, 3.041, 6.86], [-3.039, 5.644, 6.947], [-0.001, 5.644, 6.947], [-1.521, 4.441, 7.051], [-4.559, 4.441, 7.051], [-6.074, 1.447, 7.82], [-3.036, 1.447, 7.82], [-1.517, 1.48, 8.843], [-4.556, 1.48, 8.844], [-1.519, 4.323, 8.995], [-4.558, 4.323, 8.995], [-3.038, 4.34, 10.044], [-0.0, 4.34, 10.044], [-1.519, 1.444, 10.776], [-4.557, 1.444, 10.776], [-3.036, 0.173, 10.913], [0.002, 0.173, 10.912], [-0.001, 2.72, 10.96], [-3.039, 2.72, 10.961], [-1.522, 1.447, 13.611], [-4.561, 1.447, 13.611], [-3.043, 4.355, 13.64], [-0.005, 4.355, 13.64], [-3.042, 0.437, 15.224], [-0.004, 0.437, 15.224], [-1.524, 3.343, 15.225], [-4.562, 3.343, 15.225], [-4.561, 1.453, 16.827], [-1.523, 1.453, 16.827], [-3.042, 4.358, 16.83], [-0.004, 4.358, 16.83], [-1.521, 3.351, 18.45], [-0.002, 0.449, 18.45], [-4.559, 3.351, 18.45], [-3.04, 0.449, 18.45], [-0.002, 4.356, 20.055], [-4.559, 1.453, 20.055], [-3.04, 4.356, 20.055], [-1.521, 1.453, 20.055], [-1.52, 3.348, 21.661], [-0.0, 0.446, 21.662], [-4.558, 3.348, 21.661], [-3.039, 0.446, 21.662]]}, "structure_relaxed_in_r2scan": {"lattice_angstrom": [[0.0, 5.808, 0.0], [-6.077, 0.0, 0.0], [-1.508, -1.509, 40.061]], "species": ["P", "P", "P", "P", "Mo", "Mo", "Mo", "Mo", "P", "P", "P", "P", "O", "O", "O", "O", "Ga", "Ga", "Ga", "Ga", "O", "O", "O", "O", "Ga", "Ga", "Ga", "Ga", "O", "O", "O", "O", "O", "O", "O", "O", "Ga", "Ga", "Ga", "Ga", "O", "O", "O", "O", "Ga", "Ga", "Ga", "Ga", "O", "O", "O", "O", "O", "O", "O", "O", "Ga", "Ga", "Ga", "Ga", "O", "O", "O", "O", "Ga", "Ga", "Ga", "Ga", "O", "O", "O", "O", "O", "O", "O", "O", "Ga", "Ga", "Ga", "Ga", "O", "O", "O", "O", "Ga", "Ga", "Ga", "Ga", "O", "O", "O", "O", "P", "P", "P", "P", "Mo", "Mo", "Mo", "Mo", "P", "P", "P", "P", "Mo", "Mo", "Mo", "Mo", "P", "P", "P", "P", "Mo", "Mo", "Mo", "Mo"], "cartesian_positions_angstrom": [[-4.571, 0.06, -16.831], [-1.533, 0.06, -16.831], [-3.051, 2.964, -16.835], [-0.013, 2.964, -16.835], [-3.052, 4.843, -15.192], [-0.013, 4.843, -15.192], [-4.57, 1.941, -15.204], [-1.532, 1.941, -15.204], [-1.532, 0.068, -13.636], [-4.57, 0.068, -13.635], [-3.051, 2.949, -13.602], [-0.013, 2.949, -13.602], [-1.52, 1.663, -10.95], [-1.522, 4.218, -10.945], [-4.56, 1.663, -10.951], [-4.559, 4.218, -10.947], [-0.002, 2.939, -10.783], [-3.041, 2.938, -10.783], [-1.521, 0.038, -10.041], [-4.559, 0.038, -10.042], [-0.001, 0.054, -8.997], [-3.04, 0.053, -8.997], [-0.001, 2.915, -8.859], [-3.039, 2.916, -8.859], [-1.52, 2.941, -7.831], [-4.558, 2.941, -7.831], [-3.039, 5.756, -7.047], [-0.001, 5.754, -7.047], [-4.558, 4.552, -6.96], [-1.52, 4.552, -6.96], [-1.519, 1.344, -6.872], [-4.559, 1.344, -6.872], [-3.039, 0.162, -5.039], [-0.0, 0.162, -5.039], [-3.038, 2.77, -4.931], [0.0, 2.77, -4.931], [-1.519, 1.561, -4.864], [-4.557, 1.561, -4.864], [-3.038, 4.38, -4.054], [0.0, 4.38, -4.054], [-1.519, 4.423, -3.02], [-4.557, 4.423, -3.02], [-1.519, 1.426, -2.931], [-4.557, 1.426, -2.931], [0.0, 1.469, -1.897], [-3.038, 1.469, -1.897], [-1.519, 4.288, -1.087], [-4.557, 4.288, -1.087], [0.0, 3.079, -1.02], [-3.038, 3.079, -1.02], [0.0, 5.69, -0.913], [-3.038, 5.69, -0.913], [-1.519, 4.504, 0.913], [-4.557, 4.504, 0.913], [-1.519, 1.308, 1.02], [-4.557, 1.308, 1.02], [0.0, 0.099, 1.087], [-3.038, 0.099, 1.087], [-1.519, 2.918, 1.897], [-4.557, 2.918, 1.897], [0.0, 2.961, 2.931], [-3.038, 2.961, 2.931], [0.0, 5.772, 3.02], [-3.038, 5.772, 3.02], [-4.557, 0.006, 4.054], [-1.519, 0.006, 4.054], [0.0, 2.826, 4.864], [-3.038, 2.826, 4.864], [-4.557, 1.616, 4.931], [-1.519, 1.616, 4.931], [-4.558, 4.225, 5.04], [-1.519, 4.225, 5.04], [-0.0, 3.043, 6.872], [-3.038, 3.043, 6.872], [-3.039, 5.643, 6.965], [-0.0, 5.643, 6.965], [-1.52, 4.439, 7.048], [-4.558, 4.439, 7.048], [-6.076, 1.447, 7.833], [-3.038, 1.447, 7.833], [-1.519, 1.478, 8.862], [-4.558, 1.478, 8.861], [-1.519, 4.329, 8.999], [-4.558, 4.329, 8.999], [-3.038, 4.347, 10.044], [-0.0, 4.347, 10.044], [-1.519, 1.452, 10.785], [-4.558, 1.452, 10.785], [-3.038, 0.174, 10.933], [-0.0, 0.174, 10.933], [-0.0, 2.728, 10.967], [-3.038, 2.728, 10.967], [-1.521, 1.439, 13.606], [-4.56, 1.439, 13.606], [-3.041, 4.364, 13.639], [-0.002, 4.364, 13.639], [-3.04, 0.43, 15.207], [-0.002, 0.43, 15.207], [-1.521, 3.333, 15.197], [-4.56, 3.333, 15.197], [-4.559, 1.454, 16.84], [-1.521, 1.454, 16.84], [-3.04, 4.358, 16.836], [-0.002, 4.358, 16.836], [-1.521, 3.343, 18.43], [-0.002, 0.438, 18.431], [-4.56, 3.343, 18.43], [-3.04, 0.438, 18.431], [-0.002, 4.363, 20.034], [-4.559, 1.458, 20.034], [-3.04, 4.363, 20.034], [-1.521, 1.458, 20.034], [-1.521, 3.344, 21.638], [-0.002, 0.438, 21.636], [-4.559, 3.344, 21.638], [-3.04, 0.438, 21.636]]}}], "notes_on_the_results": {"notes": ["the search could add or remove atoms at the chemical potentials given, as if from a reservoir, and the interface energy includes what that gained; had the two crystals been their only source, with pure elements left over, the same cells would give 2.64 J/m², or less if those elements reacted in turn", "the valence edge is the highest level on the k-mesh, without spin–orbit coupling, so the gap and the hole barrier may be a little over this method's converged values"]}, "run_times": ["structure search with the learned potential PET-MAD, 5 runs (107 to 231 atoms): 507 to 1,146 s each on 16 vCPUs (AMD EPYC, Intel Xeon).", "r²SCAN relaxation, 3 runs (116 to 231 atoms): 89 to 762 s each on 16 vCPUs (Intel Xeon).", "r²SCAN single point (229 atoms): 647 s on 60 vCPUs (Intel Xeon).", "r²SCAN single point (231 atoms): 489 s on 60 vCPUs (Intel Xeon).", "r²SCAN single point (116 atoms): 153 s on 16 vCPUs (Intel Xeon)."]}